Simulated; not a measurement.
{"formula": "SrRh2Cu", "space_group": "R3m", "property": "magnetic moments under pressure", "method": {"name": "r²SCAN, from cells of slightly less and more volume with the shape and atoms relaxed, at 0 K", "program": "dft", "known_error": "In our tests of r²SCAN on three strongly magnetic metals, the net moment's fall with pressure was within 12% of the measured one in two of them, but three times too small in YFe₂, and in 29 crystals whose d ln m/d ln V was 1 or more, another meta-GGA found no magnetic order in half, and typically differed by a factor of two in the rest."}, "notes": ["The remaining notes are on the crystal's structure and ground state.", "r²SCAN can give a metal moments that are too large, or that the real one lacks, and can choose the wrong order."], "caution": "The crystal's structure or ground state is in some doubt; see the notes after the results.", "values": {"log_moment_slope_with_log_volume": 2.01, "hydrostatic_bulk_modulus_GPa": 74.0}, "structure": {"cell": {"a": 4.319, "c": 15.652}, "sites": [["Sr", "3a", 0, 0, 0], ["Rh", "3a", 0, 0, 0.188], ["Rh", "3a", 0, 0, 0.5119], ["Cu", "3a", 0, 0, 0.8112]], "relaxed_in": "r²SCAN", "starting_structure": "a calculated one from the Alexandria database"}, "ground_state": {"method": "r²SCAN", "program": "dft", "energy_above_hull_meV_per_atom": 57, "magnetic_order": "ferromagnetic", "kind_of_order_is_decided_in_this_method": false}, "notes_on_the_results": {"notes": ["With 2% less and more volume (steps of 0.02 in ln V), and the shape and atoms relaxed, in the same magnetic order, the pressure changes by +1.53 and −1.43 GPa, which is a bulk modulus of 74.0 GPa. Each 1% of volume changes a by 0.21% and c by 0.59%.", "The integral of the spin density's size, which is 0.34 μB per atom, changes by −4.11% when squeezed and by +3.93% when stretched, so d ln m/d ln V is 2.01. The net moment changes by −0.037 and +0.035 μB per formula unit.", "The remaining notes are on the crystal's structure and ground state.", "The magnetic order is undecided, since the lowest states are too close to rank with confidence.", "The ground state leaves out spin–orbit coupling, which is strong on Rh, and can change or remove the moments, and with them the order and any gap."]}, "run_times": {"this_property": ["r²SCAN relaxation in a fixed cell, 5 runs (4 atoms, 2,560 k-points, spin-polarised): from 15 s (1 step) to 54 s (4 steps) on 16 vCPUs, summing to 2.4 min."]}}